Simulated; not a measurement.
{"series": "Responses to fields and strains: ZrO2 with 2n Ga on cation sites and n anion vacancies, in a cell of 32 formula units, as a (111) film at +2% strain", "what_changes": "the number n", "about": "These values are gathered from the members' own records, and the series may have further members that aren't given here. A pair of members is compared in the methods that have both. The methods disagree on it if two put it in opposite orders, each by more than any stated margin, and it's otherwise too close to tell if one is within that margin. Signs are counted likewise. A percentage is null where the mean size is within the margin. Agreement between methods doesn't show that they're right.", "quantities": [{"quantity": "the polar phase's static permittivity normal to the film", "methods_and_checks": ["DFT, for one domain at 0 K, from structures that the learned potential PET-MAD proposed. Each functional has its own relaxations. Against measurements, the static permittivity of stress-free cells in r²SCAN+rVV10 had errors of −31 to +145% (8 values) in HfO2 and its alloys and −11 to +27% (6 values) in ZrO2 and its alloys."], "members": [{"member": "n = 0 (Zr32O64)", "r²SCAN+rVV10": 26.5, "r²SCAN": 27.6, "PBEsol": 27.9, "LDA": 25.9}, {"member": "n = 1 (Zr30Ga2O63)", "note": "In r²SCAN the polar cell lies 27% of the way from the pure phase to the tetragonal phase, so its piezoelectric constants can be far from an undistorted one's.", "r²SCAN+rVV10": 33.5, "r²SCAN": 34.4, "PBEsol": 36.0, "LDA": 34.1}, {"member": "n = 2 (Zr28Ga4O62)", "note": "In every method the polar cell lies 42 to 44% of the way from the pure phase to the tetragonal phase, so its piezoelectric constants can be far from an undistorted one's.", "r²SCAN+rVV10": 28.6, "r²SCAN": 28.5, "PBEsol": 30.0}], "agreement": {"margin": 0.3, "all methods": {"on_each_member's_sign": {"agree": 3, "disagree": 0}, "on_each_pair's_order": {"agree": 3, "disagree": 0}}, "r²SCAN against r²SCAN+rVV10": {"on_each_member's_sign": {"agree": 3, "disagree": 0}, "on_each_pair's_order": {"agree": 3, "disagree": 0}, "mean_difference": 0.633, "mean_absolute_difference_as_percent_of_the_mean_size": 2.4, "mean_absolute_difference_in_changes_between_members_as_percent_of_their_mean_size": 17.1}, "PBEsol against r²SCAN+rVV10": {"on_each_member's_sign": {"agree": 3, "disagree": 0}, "on_each_pair's_order": {"agree": 3, "disagree": 0}, "mean_difference": 1.77, "mean_absolute_difference_as_percent_of_the_mean_size": 6.0, "mean_absolute_difference_in_changes_between_members_as_percent_of_their_mean_size": 15.7}, "LDA against r²SCAN+rVV10": {"on_each_member's_sign": {"agree": 2, "disagree": 0}, "on_each_pair's_order": {"agree": 1, "disagree": 0}, "mean_difference": 0.0, "mean_absolute_difference_as_percent_of_the_mean_size": 2.0, "mean_absolute_difference_in_changes_between_members_as_percent_of_their_mean_size": 17.1}}}, {"quantity": "the polar phase's e33, in C/m²", "methods_and_checks": ["DFT, for one domain at 0 K, from structures that the learned potential PET-MAD proposed. Each functional has its own relaxations. Signs are for an axis along the polarisation, as counted from the fluorite structure. This quantity wasn't checked against measurements in HfO2 or ZrO2."], "members": [{"member": "n = 0 (Zr32O64)", "r²SCAN+rVV10": -1.62, "r²SCAN": -1.57, "PBEsol": -1.53, "LDA": -1.61}, {"member": "n = 1 (Zr30Ga2O63)", "note": "In r²SCAN the polar cell lies 27% of the way from the pure phase to the tetragonal phase, so its piezoelectric constants can be far from an undistorted one's.", "r²SCAN+rVV10": -1.38, "r²SCAN": -1.7, "PBEsol": -1.48, "LDA": -1.29}, {"member": "n = 2 (Zr28Ga4O62)", "note": "In every method the polar cell lies 42 to 44% of the way from the pure phase to the tetragonal phase, so its piezoelectric constants can be far from an undistorted one's.", "r²SCAN": -0.94, "PBEsol": -0.87}]}, {"quantity": "the polar phase's d33 with its plane clamped, in pm/V", "methods_and_checks": ["DFT, for one domain at 0 K, from structures that the learned potential PET-MAD proposed. Each functional has its own relaxations. Signs are for an axis along the polarisation, as counted from the fluorite structure. This quantity wasn't checked against measurements in HfO2 or ZrO2."], "members": [{"member": "n = 0 (Zr32O64)", "r²SCAN+rVV10": -1.13, "r²SCAN": -1.21, "PBEsol": -0.85, "LDA": -0.52}, {"member": "n = 1 (Zr30Ga2O63)", "note": "In r²SCAN the polar cell lies 27% of the way from the pure phase to the tetragonal phase, so its piezoelectric constants can be far from an undistorted one's.", "r²SCAN+rVV10": 2.51, "r²SCAN": 3.33, "PBEsol": 3.19, "LDA": 3.86}, {"member": "n = 2 (Zr28Ga4O62)", "note": "In every method the polar cell lies 42 to 44% of the way from the pure phase to the tetragonal phase, so its piezoelectric constants can be far from an undistorted one's.", "r²SCAN": 1.16, "PBEsol": 1.93}]}, {"quantity": "the tetragonal phase's static permittivity normal to the film, with its fourfold axis at about 55° to the film's normal", "methods_and_checks": ["DFT, for one domain at 0 K, from structures that the learned potential PET-MAD proposed. Each functional has its own relaxations. Against measurements, the static permittivity of stress-free cells in r²SCAN+rVV10 had errors of −31 to +145% (8 values) in HfO2 and its alloys and −11 to +27% (6 values) in ZrO2 and its alloys."], "members": [{"member": "n = 0 (Zr32O64)", "r²SCAN+rVV10": 32.8, "r²SCAN": 33.8, "PBEsol": 34.2, "LDA": 31.1}, {"member": "n = 1 (Zr30Ga2O63)", "note": "In every method the tetragonal cell has distorted with the cell's own period, and only 53 to 69% of the Hf and Zr that could have eight bonds keep them. That can halve its permittivity. The tetragonal phase's ions don't respond linearly to fields of ±1 MV/cm in r²SCAN+rVV10, so its linear values may hold only for much smaller ones.", "r²SCAN+rVV10": 35.8, "r²SCAN": 34.8, "PBEsol": 36.0, "LDA": 33.1}, {"member": "n = 2 (Zr28Ga4O62)", "note": "In every method the tetragonal cell has distorted with the cell's own period, and only 33% of the Hf and Zr that could have eight bonds keep them. That can halve its permittivity.", "r²SCAN+rVV10": 31.4, "r²SCAN": 39.5, "PBEsol": 37.6, "LDA": 28.6}], "agreement": {"margin": 0.3, "all methods": {"on_each_member's_sign": {"agree": 3, "disagree": 0}, "on_each_pair's_order": {"agree": 1, "disagree": 2}}, "r²SCAN against r²SCAN+rVV10": {"on_each_member's_sign": {"agree": 3, "disagree": 0}, "on_each_pair's_order": {"agree": 1, "disagree": 2}, "mean_difference": 2.7, "mean_absolute_difference_as_percent_of_the_mean_size": 10.1, "mean_absolute_difference_in_changes_between_members_as_percent_of_their_mean_size": 206.8}, "PBEsol against r²SCAN+rVV10": {"on_each_member's_sign": {"agree": 3, "disagree": 0}, "on_each_pair's_order": {"agree": 1, "disagree": 2}, "mean_difference": 2.6, "mean_absolute_difference_as_percent_of_the_mean_size": 7.8, "mean_absolute_difference_in_changes_between_members_as_percent_of_their_mean_size": 136.4}, "LDA against r²SCAN+rVV10": {"on_each_member's_sign": {"agree": 3, "disagree": 0}, "on_each_pair's_order": {"agree": 3, "disagree": 0}, "mean_difference": -2.4, "mean_absolute_difference_as_percent_of_the_mean_size": 7.2, "mean_absolute_difference_in_changes_between_members_as_percent_of_their_mean_size": 25.0}}}, {"quantity": "the monoclinic phase's static permittivity normal to the film, with its long axis (when stress-free) at about 55° to the film's normal, its twofold axis at about 55° to the film's normal and the normal within its obtuse angle", "methods_and_checks": ["DFT, for one domain at 0 K, from structures that the learned potential PET-MAD proposed. Each functional has its own relaxations. Against measurements, the static permittivity of stress-free cells in r²SCAN+rVV10 had errors of −31 to +145% (8 values) in HfO2 and its alloys and −11 to +27% (6 values) in ZrO2 and its alloys."], "members": [{"member": "n = 0 (Zr32O64)", "r²SCAN+rVV10": 22.0, "r²SCAN": 22.4, "PBEsol": 22.8, "LDA": 21.4}, {"member": "n = 1 (Zr30Ga2O63)", "r²SCAN+rVV10": 40.9, "r²SCAN": 22.9, "PBEsol": 23.7, "LDA": 21.9}, {"member": "n = 2 (Zr28Ga4O62)", "r²SCAN+rVV10": 22.1, "r²SCAN": 22.8, "PBEsol": 22.8, "LDA": 21.3}], "agreement": {"margin": 0.2, "all methods": {"on_each_member's_sign": {"agree": 3, "disagree": 0}, "on_each_pair's_order": {"agree": 1, "disagree": 0, "too_close_to_tell": 2}}, "r²SCAN against r²SCAN+rVV10": {"on_each_member's_sign": {"agree": 3, "disagree": 0}, "on_each_pair's_order": {"agree": 1, "disagree": 0, "too_close_to_tell": 2}, "mean_difference": -5.63, "mean_absolute_difference_as_percent_of_the_mean_size": 22.5, "mean_absolute_difference_in_changes_between_members_as_percent_of_their_mean_size": 98.9}, "PBEsol against r²SCAN+rVV10": {"on_each_member's_sign": {"agree": 3, "disagree": 0}, "on_each_pair's_order": {"agree": 2, "disagree": 0, "too_close_to_tell": 1}, "mean_difference": -5.23, "mean_absolute_difference_as_percent_of_the_mean_size": 22.0, "mean_absolute_difference_in_changes_between_members_as_percent_of_their_mean_size": 95.2}, "LDA against r²SCAN+rVV10": {"on_each_member's_sign": {"agree": 3, "disagree": 0}, "on_each_pair's_order": {"agree": 2, "disagree": 0, "too_close_to_tell": 1}, "mean_difference": -6.8, "mean_absolute_difference_as_percent_of_the_mean_size": 24.0, "mean_absolute_difference_in_changes_between_members_as_percent_of_their_mean_size": 97.4}}}]}